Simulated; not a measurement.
{"formula": "SrS", "space_group": "Fm-3m", "property": "the electronic and static permittivities, Born charges and optical vibrations at Γ", "method": {"name": "the dielectric response, starting from the crystal as relaxed in HSE06+D3", "program": "our DFT code", "run_in": "HSE06+D3", "as_run": ["Our DFT code calculated the response to a field and the vibrations at Γ by perturbation theory in HSE06+D3, for the relaxed crystal."], "by_quantity": ["birefringence: HSE06+D3, of the electrons alone, at long wavelengths; in size", "refractive index: HSE06+D3, of the electrons alone, at long wavelengths"], "in_general": "Perturbation theory gives the electronic permittivity and, except in most magnets, the Born charges. Where it can't take the ground state's functional, another stands in. Harmonic vibrations give the ions' part. Against measurements, r²SCAN's electronic permittivity was typically 5% off (HSE06's 2%), at worst 31% high or 66% low, and the top frequency 3%. Across 120 crystals, r²SCAN's static permittivity was typically 4% off below 20, and 21% above. Our DFT code gives the electrons' response and force constants. A repeat uses VASP. Our own scripts take slopes where runs give only forces or Berry phases, impose symmetry and sum rules, find the modes, and apply Gonze and Lee's formulas."}, "notes": ["Our DFT code calculated the response to a field and the vibrations at Γ by perturbation theory in HSE06+D3, for the relaxed crystal."], "values": {"electronic_permittivity": 4.28, "static_permittivity": 9.8, "refractive_index": 2.069, "birefringence": 0, "lowest_optical_vibration_at_Γ_in_cm⁻¹": 199, "highest_vibration_at_Γ_without_the_longitudinal_shift_in_cm⁻¹": 199, "highest_vibration_at_Γ_with_the_longitudinal_shift_in_cm⁻¹": 302}, "structure": {"cell": {"a": 5.941}, "sites": [["Sr", "4a", 0, 0, 0], ["S", "4b", 0.5, 0.5, 0.5]], "relaxed_in": "HSE06+D3", "starting_structure": "a measured one from the Crystallography Open Database"}, "notes_on_the_results": {"notes": ["Electronic permittivity ε∞, with the ions held: 4.28. Well below the gap and above the vibrations, the mean gives a refractive index of 2.069.", "Born charges in e, as means over directions: Sr +2.35, S −2.35.", "Static permittivity, with the ions free and the cell held: 9.83. The ions' part comes from the vibration at 199 cm⁻¹, whose kinetic energy is 73% S and 27% Sr.", "Optical vibrations at Γ, without the longitudinal shift, in cm⁻¹: 199* (×3). Those marked * are infrared-active. With the field that a long polar wave brings, the highest frequency in any direction is 302 cm⁻¹."]}, "run_times": {"this_calculation": ["Our DFT code, HSE06+D3 DFPT Γ-point phonons with their ground state (2 atoms, 6×6×6 k-mesh): 12 s on 16 vCPUs (Intel Xeon).", "Our DFT code, HSE06 single point (2 atoms, 4×4×4 k-mesh): 3 s on 16 vCPUs (Intel Xeon).", "Our DFT code, HSE06 DFPT permittivity and Born charges with their ground state (2 atoms, 4×4×4 k-mesh, 4×4×4 k-mesh for the field's response in a reduced basis, 3×3×3 k-mesh for the exact exchange in that response): 15 s on 16 vCPUs (Intel Xeon).", "Together these used 8.0 vCPU-minutes."]}}